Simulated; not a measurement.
{"formula": "Mn12O7F17", "space_group": "P1", "property": "magnetic ground state among collinear orders", "method": {"name": "r²SCAN+U (U = 1.7 eV on Mn)", "program": "dft", "known_error": "On oxides and halides with a U in our tests, it told rightly whether a magnet has a net moment or is an antiferromagnet in 158 of 184, missed measured ordered moments by 0.3 μB on average, and gave an order to 10 of 11 that really have none. Its competing phases and elements may have used any of our builds. Put on one zero, their energies agreed within 0.13 meV per atom in nine of ten, but about one magnetic run in fifty ended in another state."}, "notes": ["The moments are spins alone, and a site's is that within a sphere whose radius is about 0.4 of its atom's shortest bond.", "A label such as Mn1 counts that element's sites, in the structure's order.", "The polarisation is averaged over about 0.1 eV."], "caution": "Some of these results are doubtful; see the notes after them.", "values": {"magnetic_order": "ferromagnetic", "kind_of_order_is_decided_in_this_method": false, "net_moment_μB_per_formula_unit": 53.0, "magnetisation_T": 1.47, "site_moments_μB": {"Mn1": 4.12, "Mn2": 3.56, "Mn3": 3.97, "Mn4": 3.46, "Mn5": 3.49, "Mn6": 3.89, "Mn7": 3.64, "Mn8": 3.98, "Mn9": 4.12, "Mn10": 3.53, "Mn11": 3.59, "Mn12": 3.45, "O1": -0.07, "O2": -0.07, "O3": -0.09, "O4": -0.07, "O5": -0.09, "O6": -0.05, "O7": -0.06, "F1": 0.05, "F2": 0.06, "F3": 0.08, "F4": 0.08, "F5": 0.08, "F6": 0.08, "F7": 0.06, "F8": 0.07, "F9": 0.06, "F10": 0.06, "F11": 0.04, "F12": 0.04, "F13": 0.07, "F14": 0.05, "F15": 0.06, "F16": 0.07, "F17": 0.05}, "spin_polarisation_at_fermi_level_percent": 100, "whole_band_gap_of_the_insulating_spin_eV": 4.74, "list_of_orders": [{"order": "spins opposed in none of the Mn12–Mn4 pairs at 2.89 Å, none of the Mn3–Mn5 pairs at 3.09 Å, none of the Mn1–Mn2 pairs at 3.11 Å, none of the Mn10–Mn7 pairs at 3.18 Å, all of the Mn11–Mn9 pairs at 3.37 Å, none of the Mn4–Mn7 pairs at 3.46 Å, none of the Mn10–Mn4 pairs at 3.48 Å and none at 3.61 Å", "energy_meV_per_magnetic_atom": -0.1}, {"order": "parallel spins", "energy_meV_per_magnetic_atom": 0}, {"order": "spins opposed in none of the Mn12–Mn4 pairs at 2.89 Å, none of the Mn3–Mn5 pairs at 3.09 Å, all of the Mn1–Mn2 pairs at 3.11 Å, none of the Mn10–Mn7 pairs at 3.18 Å, none of the Mn11–Mn9 pairs at 3.37 Å, none of the Mn4–Mn7 pairs at 3.46 Å, none of the Mn10–Mn4 pairs at 3.48 Å and none at 3.61 Å", "energy_meV_per_magnetic_atom": 5.3}, {"order": "spins opposed in all of the Mn12–Mn4 pairs at 2.89 Å, none of the Mn3–Mn5 pairs at 3.09 Å, all of the Mn1–Mn2 pairs at 3.11 Å, none of the Mn10–Mn7 pairs at 3.18 Å, none of the Mn11–Mn9 pairs at 3.37 Å, all of the Mn4–Mn7 pairs at 3.46 Å, all of the Mn10–Mn4 pairs at 3.48 Å and all at 3.61 Å", "energy_meV_per_magnetic_atom": 12.5}]}, "structure": {"cell": {"a": 4.745, "b": 5.698, "c": 15.631, "alpha": 89.37, "beta": 89.72, "gamma": 84.93}, "sites": [["Mn", "1a", 0, 0, 0], ["Mn", "1a", 0.0064, 0.6609, 0.1573], ["Mn", "1a", 0.02, 0.9677, 0.3269], ["Mn", "1a", 0.0253, 0.6711, 0.8195], ["Mn", "1a", 0.0159, 0.6502, 0.488], ["Mn", "1a", 0.4741, 0.4885, 0.3192], ["Mn", "1a", 0.4745, 0.4969, 0.6527], ["Mn", "1a", 0.4806, 0.1695, 0.4947], ["Mn", "1a", 0.5014, 0.5004, 0.9764], ["Mn", "1a", 0.502, 0.1703, 0.8193], ["Mn", "1a", 0.5153, 0.1684, 0.156], ["Mn", "1a", 0.9861, 0.9649, 0.6677], ["O", "1a", 0.2147, 0.71, 0.7133], ["O", "1a", 0.223, 0.7006, 0.3887], ["O", "1a", 0.2831, 0.4305, 0.2056], ["O", "1a", 0.2809, 0.4309, 0.8675], ["O", "1a", 0.28, 0.4485, 0.5489], ["O", "1a", 0.7815, 0.9382, 0.7712], ["O", "1a", 0.7854, 0.9315, 0.1101], ["F", "1a", 0.2079, 0.9515, 0.56], ["F", "1a", 0.2441, 0.7057, 0.0538], ["F", "1a", 0.2622, 0.9272, 0.2155], ["F", "1a", 0.2701, 0.9309, 0.8893], ["F", "1a", 0.2696, 0.2017, 0.3806], ["F", "1a", 0.2776, 0.2012, 0.7137], ["F", "1a", 0.3113, 0.2082, 0.0442], ["F", "1a", 0.7343, 0.4164, 0.4292], ["F", "1a", 0.7244, 0.4431, 0.7543], ["F", "1a", 0.7464, 0.2092, 0.9208], ["F", "1a", 0.7352, 0.2013, 0.2673], ["F", "1a", 0.7319, 0.2017, 0.6087], ["F", "1a", 0.7622, 0.4255, 0.0907], ["F", "1a", 0.7585, 0.9221, 0.4403], ["F", "1a", 0.7909, 0.697, 0.2664], ["F", "1a", 0.7692, 0.7005, 0.5907], ["F", "1a", 0.8185, 0.7032, 0.9287]], "relaxed_in": "r²SCAN+U (U = 1.7 eV on Mn)", "starting_structure": "a calculated one from the Materials Project"}, "ground_state": {"method": "r²SCAN+U", "program": "dft", "energy_above_hull_meV_per_atom": 54}, "notes_on_the_results": {"notes": ["By their coarse meshes of k-points, the list's energies can be several meV off.", "The magnetic order is undecided, since the lowest states are too close to rank with confidence. One of them has opposed spins and no net moment, and the values are for another.", "No state is clearly lower than this one, of those found from 54 collinear starts. The list's distances and energies, per Mn, are from rougher runs with fewer k-points, on the structure relaxed from parallel spins. With the full k-points, and relaxed only where that promised a gain, the best other state lies 0.1 meV per Mn lower. That is so slight that parallel spins are shown by convention. The list leaves out further states, from +6.7 up.", "The electrons with a U may settle in several states, and this is the lowest that a search found in this cell.", "It is a half-metal, with its gap in the minority spin.", "The crystal comes out as a metal with its U, which suits insulators: a U favours moments, and an order of charges or orbitals that would open a gap can be missed."]}}